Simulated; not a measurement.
{"formula": "SrCaMo2O8", "space_group": "I-4m2", "property": "surface energy and band edges", "of": {"face": "(1 0 0)", "termination": "2 O, with SrCaMo2O4 at 1.39 Å beneath it as cut"}, "method": {"name": "r²SCAN on a slab, with HSE06 for the band edges that are marked so", "program": "dft", "known_error": "In our tests on ten faces, ionisation energies were on average 0.4 eV off in HSE06 and 0.8 in r²SCAN, and up to 1.1 and 1.7 too low (MgO), and seven faces' affinities 0.3 and 0.4 eV off on average, and up to 0.9 and 1.2; the surface energy is untested."}, "notes": ["The band edges are the crystal's own, and leave out the face's states in the gap.", "The cut breaks 4.0 Ca–O (2.43 Å) and 4.0 Sr–O (2.46 Å) bonds per nm², for the two new faces together.", "The slab is bare and stoichiometric. A learned potential (PET-OMat) chose its cut and starting positions, from which r²SCAN relaxed it, with its middle held. A reconstruction may have been missed.", "The remaining notes are on the crystal's structure and ground state.", "In a wide-gap oxide of Ti, V, Nb, Ta, Mo or W, the gap in r²SCAN is typically 0 to 15% below the measured edge of absorption, by our tests."], "values": {"surface_energy_J_per_m2": 0.36, "ionisation_energy_eV": 8.06, "electron_affinity_eV": 3.78, "ionisation_energy_hse06_eV": 8.82, "electron_affinity_hse06_eV": 3.47, "gap_at_face_eV": 3.98, "filled_surface_states_above_valence_top_eV": 0.3, "tensile_surface_stress_averaged_over_directions_N_per_m": 0.6, "outer_atoms_move_out_from_slab_middle_A": {"O": {"least": -0.14, "greatest": 0.0}}}, "structure": {"cell": {"a": 7.53, "c": 6.707}, "sites": [["Sr", "2a", 0, 0, 0], ["Ca", "2c", 0, 0.5, 0.25], ["Mo", "2b", 0, 0, 0.5], ["Mo", "2d", 0, 0.5, 0.75], ["O", "8i", 0.187, 0, 0.6598], ["O", "8i", 0.3184, 0, 0.084]], "relaxed_in": "r²SCAN", "starting_structure": "a calculated one from the Alexandria database", "slab": {"atoms": 60, "thickness_A": 18.8, "surface_cell": {"a": 6.71, "b": 7.53, "gamma": 90.0}}}, "ground_state": {"method": "r²SCAN", "program": "dft", "energy_above_hull_meV_per_atom": 51, "magnetic_order": "none"}, "run_times": {"this_property": ["The learned potential PET-OMat, first guess at the structure, which DFT may not use (12 atoms): 9 s on 4 vCPUs (Intel Xeon).", "The learned potential PET-OMat, screening and relaxations of candidate slabs, 3 runs (at most 128 atoms): from 2.6 min (1 face) to 13 min (13 faces) on 16 vCPUs (AMD EPYC), summing to 19 min.", "r²SCAN relaxation in a fixed cell, 8 runs (9 k-points, cell with vacuum): from 12 s (24 atoms, 5 steps) to 41 s (48 atoms, 8 steps) on 16 vCPUs (AMD EPYC), summing to 3.2 min.", "r²SCAN single point, 9 runs: from 13 s (12 atoms, 80 k-points) to 40 s (36 atoms, 9 k-points, cell with vacuum) on 4 vCPUs (AMD EPYC), summing to 3.6 min.", "r²SCAN single point, 9 runs (cell with vacuum): from 15 s (36 atoms, 16 k-points) to 29 s (48 atoms, 16 k-points) on 16 vCPUs (AMD EPYC), summing to 3.3 min.", "r²SCAN single point with band energies, 4 runs (cell with vacuum): from 27 s (36 atoms, 16 k-points, bands at 20 k-points) to 43 s (48 atoms, 16 k-points, bands at 13 k-points) on 16 vCPUs (AMD EPYC), summing to 2.4 min.", "r²SCAN single point with band energies, 2 runs (12 atoms, bands at 1 k-point): 6 s (3×3×3 k-mesh) and 8 s (32 k-points) on 4 vCPUs (AMD EPYC).", "HSE06 single point with band energies (12 atoms, 3×3×3 k-mesh, bands at 1 k-point): 8 s on 16 vCPUs (AMD EPYC).", "HSE06 single point, 4 runs (4 k-points, cell with vacuum): from 11 s (24 atoms) to 31 s (36 atoms) on 16 vCPUs (AMD EPYC), summing to 92 s.", "Together these used 8.1 vCPU-hours.", "These runs were for 4 cuts of its faces together."]}}